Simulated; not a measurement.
{"series": "Ions by the loss of X from Ga(py)X3, in the gas", "what_changes": "the ligand X", "about": "These values are gathered from the members' own records, and the series may have further members that aren't given here. A pair of members is compared in the methods that have both. The methods disagree on it if two put it in opposite orders, each by more than any stated margin, and it's otherwise too close to tell if one is within that margin. Signs are counted likewise. A percentage is null where the mean size is within the margin. Agreement between methods doesn't show that they're right.", "quantities": [{"quantity": "the threshold at 0 K of dissociative attachment, with the electron on what is lost, in eV", "methods_and_checks": ["A threshold is the least energy that an electron has to bring for the parts at rest, with no barrier or resonance calculated, and a negative one means that the step gives out energy. Single points in PySCF, in a triple-zeta basis with diffuse functions (quadruple zeta for CCSD(T)), on ωB97X-D3(BJ) structures, with a shared spin–orbit shift and, unless the value is vertical, zero-point energy. A member may never have been made. Each ion has the lowest form that any start reached. Other isomers weren't searched for, and may lie lower. Thresholds of attachment aren't checked against measurements."], "members": [{"member": "e⁻ + GaH3(py) → GaH2(py) + H⁻ (X = H)", "ωB97M-V": 2.7, "PBE0-D3(BJ)": 2.63, "r²SCAN-D4": 2.54, "B2GP-PLYP-D3(BJ)": 2.95, "CCSD(T)": 2.74}, {"member": "e⁻ + GaMe3(py) → GaMe2(py) + CH3⁻ (X = Me)", "ωB97M-V": 3.04, "PBE0-D3(BJ)": 2.95, "r²SCAN-D4": 2.86, "B2GP-PLYP-D3(BJ)": 3.17}, {"member": "e⁻ + GaF3(py) → GaF2(py) + F⁻ (X = F)", "ωB97M-V": 2.3, "PBE0-D3(BJ)": 2.27, "r²SCAN-D4": 2.28, "B2GP-PLYP-D3(BJ)": 2.35}, {"member": "e⁻ + GaCl3(py) → GaCl2(py) + Cl⁻ (X = Cl)", "ωB97M-V": 0.91, "PBE0-D3(BJ)": 0.91, "r²SCAN-D4": 0.85, "B2GP-PLYP-D3(BJ)": 1.0}, {"member": "e⁻ + GaBr3(py) → GaBr2(py) + Br⁻ (X = Br)", "ωB97M-V": 0.54, "PBE0-D3(BJ)": 0.53, "r²SCAN-D4": 0.46, "B2GP-PLYP-D3(BJ)": 0.65}], "agreement": {"margin": 0.05, "all methods": {"on_each_member's_sign": {"agree": 5, "disagree": 0}, "on_each_pair's_order": {"agree": 10, "disagree": 0}}, "PBE0-D3(BJ) against ωB97M-V": {"on_each_member's_sign": {"agree": 5, "disagree": 0}, "on_each_pair's_order": {"agree": 10, "disagree": 0}, "mean_difference": -0.04, "mean_absolute_difference_as_percent_of_the_mean_size": 2.1, "mean_absolute_difference_in_changes_between_members_as_percent_of_their_mean_size": 3.5}, "r²SCAN-D4 against ωB97M-V": {"on_each_member's_sign": {"agree": 5, "disagree": 0}, "on_each_pair's_order": {"agree": 10, "disagree": 0}, "mean_difference": -0.1, "mean_absolute_difference_as_percent_of_the_mean_size": 5.3, "mean_absolute_difference_in_changes_between_members_as_percent_of_their_mean_size": 6.2}, "B2GP-PLYP-D3(BJ) against ωB97M-V": {"on_each_member's_sign": {"agree": 5, "disagree": 0}, "on_each_pair's_order": {"agree": 10, "disagree": 0}, "mean_difference": 0.126, "mean_absolute_difference_as_percent_of_the_mean_size": 6.6, "mean_absolute_difference_in_changes_between_members_as_percent_of_their_mean_size": 6.5}}}, {"quantity": "the threshold at 0 K of dissociative ionisation, in eV", "methods_and_checks": ["A threshold is the least energy that an electron has to bring for the parts at rest, with no barrier or resonance calculated, and a negative one means that the step gives out energy. Single points in PySCF, in a triple-zeta basis with diffuse functions (quadruple zeta for CCSD(T)), on ωB97X-D3(BJ) structures, with a shared spin–orbit shift and, unless the value is vertical, zero-point energy. A member may never have been made. Each ion has the lowest form that any start reached. Other isomers weren't searched for, and may lie lower. The check that follows covers only the members that are marked as within it. On 16 measured thresholds of dissociative ionisation (of halomethanes, three hydrides and three carbonyls), ωB97M-V is off by a mean of 0.25 eV (2.1%), which passes the limit of 3% that was set beforehand, as do its trends."], "members": [{"member": "e⁻ + GaH3(py) → GaH2(py)⁺ + H + 2 e⁻ (X = H)", "ωB97M-V": 8.53, "PBE0-D3(BJ)": 8.45, "r²SCAN-D4": 8.59, "B2GP-PLYP-D3(BJ)": 8.43, "CCSD(T)": 8.59}, {"member": "e⁻ + GaMe3(py) → GaMe2(py)⁺ + CH3 + 2 e⁻ (X = Me)", "ωB97M-V": 7.81, "PBE0-D3(BJ)": 7.71, "r²SCAN-D4": 7.65, "B2GP-PLYP-D3(BJ)": 7.73}, {"member": "e⁻ + GaF3(py) → GaF2(py)⁺ + F + 2 e⁻ (X = F)", "ωB97M-V": 12.02, "PBE0-D3(BJ)": 11.89, "r²SCAN-D4": 12.06, "B2GP-PLYP-D3(BJ)": 12.03}, {"member": "e⁻ + GaCl3(py) → GaCl2(py)⁺ + Cl + 2 e⁻ (X = Cl)", "ωB97M-V": 10.52, "PBE0-D3(BJ)": 10.48, "r²SCAN-D4": 10.57, "B2GP-PLYP-D3(BJ)": 10.49}, {"member": "e⁻ + GaBr3(py) → GaBr2(py)⁺ + Br + 2 e⁻ (X = Br)", "ωB97M-V": 9.72, "PBE0-D3(BJ)": 9.77, "r²SCAN-D4": 9.85, "B2GP-PLYP-D3(BJ)": 9.77}], "agreement": {"margin": 0.05, "all methods": {"on_each_member's_sign": {"agree": 5, "disagree": 0}, "on_each_pair's_order": {"agree": 10, "disagree": 0}}, "PBE0-D3(BJ) against ωB97M-V": {"on_each_member's_sign": {"agree": 5, "disagree": 0}, "on_each_pair's_order": {"agree": 10, "disagree": 0}, "mean_difference": -0.06, "mean_absolute_difference_as_percent_of_the_mean_size": 0.8, "mean_absolute_difference_in_changes_between_members_as_percent_of_their_mean_size": 4.0}, "r²SCAN-D4 against ωB97M-V": {"on_each_member's_sign": {"agree": 5, "disagree": 0}, "on_each_pair's_order": {"agree": 10, "disagree": 0}, "mean_difference": 0.024, "mean_absolute_difference_as_percent_of_the_mean_size": 0.9, "mean_absolute_difference_in_changes_between_members_as_percent_of_their_mean_size": 5.8}, "B2GP-PLYP-D3(BJ) against ωB97M-V": {"on_each_member's_sign": {"agree": 5, "disagree": 0}, "on_each_pair's_order": {"agree": 10, "disagree": 0}, "mean_difference": -0.03, "mean_absolute_difference_as_percent_of_the_mean_size": 0.6, "mean_absolute_difference_in_changes_between_members_as_percent_of_their_mean_size": 3.7}}}, {"quantity": "the threshold at 0 K of dissociative attachment, with the electron on what remains, in eV", "methods_and_checks": ["A threshold is the least energy that an electron has to bring for the parts at rest, with no barrier or resonance calculated, and a negative one means that the step gives out energy. Single points in PySCF, in a triple-zeta basis with diffuse functions (quadruple zeta for CCSD(T)), on ωB97X-D3(BJ) structures, with a shared spin–orbit shift and, unless the value is vertical, zero-point energy. A member may never have been made. Each ion has the lowest form that any start reached. Other isomers weren't searched for, and may lie lower. Thresholds of attachment aren't checked against measurements."], "members": [{"member": "e⁻ + GaH3(py) → GaH2(py)⁻ + H (X = H)", "note": "The triplet of GaH2(py)⁻ lies too close to its singlet to be sure of its spin. In ωB97M-V, GaH2(py)⁻ is a mixture of spins (⟨S²⟩ is 0.89, against 0.00 for a pure singlet), and no energy is corrected for that.", "ωB97M-V": 2.83, "PBE0-D3(BJ)": 2.57, "r²SCAN-D4": 2.52, "B2GP-PLYP-D3(BJ)": 2.86, "CCSD(T)": 2.81}, {"member": "e⁻ + GaMe3(py) → GaMe2(py)⁻ + CH3 (X = Me)", "note": "The triplet of GaMe2(py)⁻ lies too close to its singlet to be sure of its spin. In ωB97M-V, GaMe2(py)⁻ is a mixture of spins (⟨S²⟩ is 0.90, against 0.00 for a pure singlet), and no energy is corrected for that.", "ωB97M-V": 2.7, "PBE0-D3(BJ)": 2.46, "r²SCAN-D4": 2.22, "B2GP-PLYP-D3(BJ)": 2.72}, {"member": "e⁻ + GaF3(py) → GaF2(py)⁻ (as loosely held pieces) + F (X = F)", "note": "GaF2(py)⁻ has 1 stretched or broken Ga–N bond (6.83 Å). Without the long bond, its pieces are GaF2 (Hirshfeld charge -0.85) and C5H5N (Hirshfeld charge -0.15). So this value isn't comparable with an intact ion's.", "ωB97M-V": 3.32, "PBE0-D3(BJ)": 3.33, "r²SCAN-D4": 3.49, "B2GP-PLYP-D3(BJ)": 3.55}, {"member": "e⁻ + GaCl3(py) → GaCl2(py)⁻ (as loosely held pieces) + Cl (X = Cl)", "note": "GaCl2(py)⁻ has 1 stretched or broken Ga–N bond (7.50 Å). Without the long bond, its pieces are GaCl2 (Hirshfeld charge -0.86) and C5H5N (Hirshfeld charge -0.14). So this value isn't comparable with an intact ion's.", "ωB97M-V": 2.04, "PBE0-D3(BJ)": 2.12, "r²SCAN-D4": 2.2, "B2GP-PLYP-D3(BJ)": 2.21}, {"member": "e⁻ + GaBr3(py) → GaBr2(py)⁻ (as loosely held pieces) + Br (X = Br)", "note": "GaBr2(py)⁻ has 1 stretched or broken Ga–N bond (7.67 Å). Without the long bond, its pieces are GaBr2 (Hirshfeld charge -0.85) and C5H5N (Hirshfeld charge -0.15). So this value isn't comparable with an intact ion's.", "ωB97M-V": 1.22, "PBE0-D3(BJ)": 1.4, "r²SCAN-D4": 1.49, "B2GP-PLYP-D3(BJ)": 1.49}], "agreement": {"margin": 0.05, "all methods": {"on_each_member's_sign": {"agree": 5, "disagree": 0}, "on_each_pair's_order": {"agree": 9, "disagree": 0, "too_close_to_tell": 1}}, "PBE0-D3(BJ) against ωB97M-V": {"on_each_member's_sign": {"agree": 5, "disagree": 0}, "on_each_pair's_order": {"agree": 10, "disagree": 0}, "mean_difference": -0.046, "mean_absolute_difference_as_percent_of_the_mean_size": 6.4, "mean_absolute_difference_in_changes_between_members_as_percent_of_their_mean_size": 24.0}, "r²SCAN-D4 against ωB97M-V": {"on_each_member's_sign": {"agree": 5, "disagree": 0}, "on_each_pair's_order": {"agree": 9, "disagree": 0, "too_close_to_tell": 1}, "mean_difference": -0.038, "mean_absolute_difference_as_percent_of_the_mean_size": 11.5, "mean_absolute_difference_in_changes_between_members_as_percent_of_their_mean_size": 39.7}, "B2GP-PLYP-D3(BJ) against ωB97M-V": {"on_each_member's_sign": {"agree": 5, "disagree": 0}, "on_each_pair's_order": {"agree": 10, "disagree": 0}, "mean_difference": 0.144, "mean_absolute_difference_as_percent_of_the_mean_size": 5.9, "mean_absolute_difference_in_changes_between_members_as_percent_of_their_mean_size": 14.0}}}]}